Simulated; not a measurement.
{"formula": "Ni6RhCu", "space_group": "Fmmm", "property": "band gap", "method": {"name": "HSE06, without phonons or spin–orbit coupling", "program": "dft", "known_error": "In our tests HSE06 closed several narrow gaps, of up to 0.3 eV, and an optical one of 0.75 eV. A zero can also be false where the real crystal has a lower symmetry."}, "notes": ["The remaining notes are on the crystal's structure and ground state.", "r²SCAN can give a metal moments that are too large, or that the real one lacks, and can choose the wrong order."], "caution": "The crystal's structure or ground state is in some doubt; see the notes after the results.", "structure": {"cell": {"a": 5.013, "b": 7.076, "c": 10.048}, "sites": [["Ni", "8i", 0, 0, 0.2512], ["Ni", "16j", 0.25, 0.25, 0.1295], ["Rh", "4a", 0, 0, 0], ["Cu", "4b", 0, 0, 0.5]], "relaxed_in": "r²SCAN", "starting_structure": "a calculated one from the Alexandria database"}, "values": {"band_gap_eV": 0.0}, "ground_state": {"method": "r²SCAN", "program": "dft", "energy_above_hull_meV_per_atom": 29, "band_gap_eV": 0.0, "magnetic_order": "ferromagnetic"}, "notes_on_the_results": {"notes": ["Neither spin has a gap at the Fermi level in HSE06.", "The remaining notes are on the crystal's structure and ground state.", "The ground state leaves out spin–orbit coupling, which is strong on Rh, and can change or remove the moments, and with them the order and any gap."]}, "run_times": {"this_property": ["HSE06 single point with band energies (8 atoms, 189 k-points, bands at 16 k-points, spin-polarised): 87 s on 16 vCPUs (Intel Xeon).", "HSE06 single point (8 atoms, 189 k-points, spin-polarised): 64 s on 16 vCPUs (Intel Xeon).", "Together these used 40 vCPU-minutes."]}}